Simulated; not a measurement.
{"formula": "ScMgZrPd", "space_group": "P4mm", "property": "relaxed structure and formation energy", "method": {"name": "r²SCAN", "program": "dft", "known_error": "On alloys and other crystals with few anions or none in our tests, it missed measured formation enthalpies by 0.05 eV per atom and volumes by 1.5% on average. Its competing phases and elements may have used any of our builds. Put on one zero, their energies agreed within 0.13 meV per atom in nine of ten, but about one magnetic run in fifty ended in another state."}, "notes": ["A learned potential took the relaxation's first steps, and DFT finished it. No distortion of lower symmetry was looked for, except any that an order of spins or orbitals brings, so the crystal may be unstable against one.", "The hull is built from a list of measured and predicted phases of these elements, in the same method. Most of those were relaxed by a learned potential and then loosely by DFT, which in a few left the potential's cell as it was.", "In our tests the cohesive energies of 22 transition metals missed by 0.4 eV per atom on average, and a compound carries its elements' errors in proportion.", "The states at the Fermi level are averaged over about 0.1 eV.", "Our list of phases has no other structure of this formula, so none was compared."], "values": {"formation_energy_eV_per_atom": -0.386, "energy_above_hull_meV_per_atom": 81, "cohesive_energy_eV_per_atom": 4.27, "band_gap_eV": 0.0, "states_at_fermi_level_per_eV_per_atom": 0.94, "unenhanced_sommerfeld_coefficient_mJ_per_K2_per_mol_of_atoms": 2.22, "density_g_per_cm3": 5.58, "volume_Å3_per_atom": 19.87, "magnetic_order": "none", "dimensions_of_bonding": 3, "is_polar": true, "nearest_neighbours_Å": {"Mg–Pd": 2.77, "Sc–Pd": 2.81, "Sc–Zr": 3.14}, "neighbours": {"Sc": "4 Pd at 2.81 Å, 1 Mg at 3.12 Å, 4 Zr at 3.14 Å and 4 Sc at 3.28 Å", "Mg": "4 Pd at 2.77 Å, 1 Sc at 3.12 Å, 4 Zr at 3.17 Å and 4 Mg at 3.28 Å", "Zr": "4 Sc at 3.14 Å, 4 Mg at 3.17 Å and 4 Zr at 3.28 Å", "Pd": "4 Mg at 2.77 Å and 4 Sc at 2.81 Å"}, "shortest_distances_of_other_pairs_Å": {"Pd–Pd": 3.28, "Zr–Pd": 3.69}, "lowest_mixture_of_other_formulas": [{"formula": "Sc2MgPd2", "space_group": "P4/mbm", "share_of_atoms": 0.625, "formation_energy_eV_per_atom": -0.738, "structure_is_from": "OQMD"}, {"formula": "MgZr", "space_group": "P4/nmm", "share_of_atoms": 0.25, "formation_energy_eV_per_atom": -0.023, "structure_is_from": "OQMD"}, {"formula": "Zr", "share_of_atoms": 0.125}], "energy_above_that_mixture_meV_per_atom": 81}, "structure": {"cell": {"a": 3.277, "c": 7.4}, "sites": [["Sc", "1a", 0, 0, 0], ["Mg", "1a", 0, 0, 0.4214], ["Zr", "1b", 0.5, 0.5, 0.7146], ["Pd", "1b", 0.5, 0.5, 0.2155]], "relaxed_in": "r²SCAN", "before_relaxation": {"source": "a calculated one from the Alexandria database", "space_group": "P4mm", "cell": {"a": 3.295, "c": 7.381}, "sites": [["Sc", "1a", 0, 0, 0], ["Mg", "1a", 0, 0, 0.4238], ["Zr", "1b", 0.5, 0.5, 0.716], ["Pd", "1b", 0.5, 0.5, 0.2175]]}}, "notes_on_the_results": {"notes": ["The formation energy is relative to hcp Sc (ferromagnetic in r²SCAN, unlike the real metal; the moments lower that metal by about 40 meV per Sc atom), hcp Mg, ω-Zr (lower in r²SCAN than its usual form) and fcc Pd (ferromagnetic in r²SCAN, unlike the real metal; the moments lower that metal by about 10 meV per Pd atom).", "No lower state came from starting with parallel or opposed spins. The first, coarse run had moments, which died in the relaxation."]}, "run_times": {"relaxation_and_ground_state": ["The learned potential PET-MAD, first guess at the structure, which DFT may not use (4 atoms): 11 s on 4 vCPUs (AMD EPYC).", "r²SCAN single point, 11 runs: from 6 s (4 atoms, 384 k-points, light settings) to 37 s (8 atoms, 243 k-points, spin-polarised, light settings) on 4 vCPUs (AMD EPYC), summing to 3.1 min.", "r²SCAN relaxation, 2 runs (4 atoms, 486 k-points, spin-polarised, 6 steps): 30 to 37 s each on 4 vCPUs (AMD EPYC).", "r²SCAN relaxation (4 atoms, 2,700 k-points, 4 steps): 16 s on 16 vCPUs (AMD EPYC).", "r²SCAN single point with band energies (4 atoms, 576 k-points, bands at 234 k-points): 18 s on 4 vCPUs (AMD EPYC).", "Together these used 23 vCPU-minutes."]}}